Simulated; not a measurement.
{"formula": "TiTaO4", "space_group": "Pc", "property": "magnetic ground state among collinear orders", "method": {"name": "r²SCAN+U (U = 1.4 eV on Ti)", "program": "dft", "known_error": "On oxides and halides with a U in our tests, it told rightly whether a magnet has a net moment or is an antiferromagnet in 158 of 184, missed measured ordered moments by 0.3 μB on average, and gave an order to 10 of 11 that really have none. Its competing phases and elements may have used one too. Put on one zero, their energies agreed within 0.13 meV per atom in nine of ten, but about one magnetic run in fifty ended in another state."}, "notes": ["The moments are spins alone, and a site's is that within a sphere whose radius is about 0.4 of its atom's shortest bond.", "The values with spin–orbit coupling rest on a further run, with no atom moved and the spins started along c. All the others leave it out.", "A U can give moments to a compound with one d electron that really has none, as it does the metal SrVO₃, and VO₂, whose ions really pair.", "With a U, an order of the d orbitals can distort a crystal far more than it really does."], "caution": "Some of these results are doubtful; see the notes after them.", "values": {"magnetic_order": "ferromagnetic", "kind_of_order_is_decided_in_this_method": false, "net_moment_μB_per_formula_unit": 1.0, "magnetisation_T": 0.17, "site_moments_μB": {"Ti": 0.69}, "with_spin_orbit": {"sizes_of_spin_moments_μB": {"Ti": 0.69}, "net_spin_moment_μB_per_formula_unit": 1.0}, "without_it_on_the_same_k_points": {"sizes_of_spin_moments_μB": {"Ti": 0.69}, "net_spin_moment_μB_per_formula_unit": 1.0}, "list_of_orders": [{"order": "parallel spins", "energy_meV_per_magnetic_atom": 0}, {"order": "spins opposed in none of the Ti–Ti pairs at 3.12 Å, none at 4.60 Å and all at 4.72 Å", "energy_meV_per_magnetic_atom": 0.2}, {"order": "spins opposed in none of the Ti–Ti pairs at 3.12 Å, all at 4.60 Å and none at 4.72 Å", "energy_meV_per_magnetic_atom": 0.4}, {"order": "spins opposed in none of the Ti–Ti pairs at 3.12 Å, all at 4.60 Å and all at 4.72 Å", "energy_meV_per_magnetic_atom": 0.4}, {"order": "spins opposed in all of the Ti–Ti pairs at 3.12 Å, none at 4.60 Å and none at 4.72 Å", "energy_meV_per_magnetic_atom": 3.9}]}, "structure": {"cell": {"a": 4.717, "b": 5.646, "c": 5.087, "beta": 90.26}, "sites": [["Ti", "2a", 0, 0.1607, 0], ["Ta", "2a", 0.4985, 0.3247, 0.4963], ["O", "2a", 0.228, 0.1251, 0.6562], ["O", "2a", 0.2728, 0.3814, 0.1671], ["O", "2a", 0.7132, 0.3904, 0.8193], ["O", "2a", 0.7605, 0.111, 0.3436]], "relaxed_in": "r²SCAN+U (U = 1.4 eV on Ti)", "starting_structure": "a calculated one from the Open Quantum Materials Database"}, "ground_state": {"method": "r²SCAN+U", "program": "dft", "energy_above_hull_meV_per_atom": 0}, "notes_on_the_results": {"notes": ["By their coarse meshes of k-points, the list's energies can be several meV off.", "The crystal's relaxation began in space group P2/c with 12 atoms in the primitive cell, and didn't keep that symmetry.", "The magnetic order is undecided, since the lowest states are too close to rank with confidence. One of them has opposed spins and no net moment, and the values are for another.", "This is the lowest state found from 14 collinear starts. The list's distances and energies, per Ti, are from rougher runs with fewer k-points, on the structure relaxed from parallel spins. With the full k-points, and relaxed only where that promised a gain, the best other state lies 0.2 meV per Ti higher. The gap depends on the order: in r²SCAN+U and on the same k-points, another state, with opposed spins and no net moment, has a gap that is 0.20 eV wider. The list leaves out further states, from +1.2 up.", "The electrons with a U may settle in several states, and this is the lowest that a search found in this cell. The orbitals with a U have less symmetry than the starting structure, and the atoms were free to follow. A run that starts from free atoms' orbitals, with high parallel spins, ends instead in another insulating state. That lies 4 meV per atom above the lowest state that a search of the orbitals finds, with both on a starting guess that a learned potential had relaxed and DFT hadn't."]}}